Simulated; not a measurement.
{"formula": "RbK(BF4)2", "space_group": "R-3m", "property": "band gap", "method": {"name": "HSE06, without phonons or spin–orbit coupling, but for the values that name the coupling", "program": "dft"}, "values": {"band_gap_eV": 10.3, "gap_type": "direct", "valence_top_at": "Γ", "conduction_bottom_at": "Γ", "least_direct_gap_eV": 10.3, "band_gap_with_spin_orbit_eV": 10.29}, "structure": {"cell": {"a": 5.346, "c": 21.01}, "sites": [["Rb", "3a", 0, 0, 0], ["K", "3b", 0, 0, 0.5], ["B", "6c", 0, 0, 0.2391], ["F", "6c", 0, 0, 0.1724], ["F", "18h", 0.1425, 0.8575, 0.2617]], "relaxed_in": "r²SCAN", "starting_structure": "a calculated one, made by putting other elements into a structure from the Materials Project or the Crystallography Open Database and relaxing it with the learned potential PET-OMat"}, "ground_state": {"method": "r²SCAN", "program": "dft", "energy_above_hull_meV_per_atom": 8, "band_gap_eV": 8.93, "magnetic_order": "none"}, "notes_on_the_results": {"notes": ["The gap with spin–orbit coupling is HSE06's, less the 0.01 eV that the coupling takes from the gap in r²SCAN on this structure.", "The remaining notes are on the crystal's structure and ground state.", "The crystal's relaxation began in space group R-3 with 12 atoms in the primitive cell, and ended within 0.03 Å of the higher symmetry of space group R-3m."], "on_the_method": {"known_error": "In our tests on 19 halides to which it gave over 6 eV, HSE06 was 2 eV narrower than the measured gap on average."}}, "run_times": {"this_property": ["HSE06 single point with band energies (12 atoms, 36 k-points, bands at 2 k-points): 10 s on 16 vCPUs (Intel Xeon).", "r²SCAN+SOC single point with band energies (12 atoms, 108 k-points, with a search for the band edges over many further k-points): 10 s on 16 vCPUs (Intel Xeon).", "Together these used 5.3 vCPU-minutes.", "Of these, the runs added for a study of the band edges with spin–orbit coupling (methods run: r²SCAN+SOC) used 2.7 vCPU-minutes.", "A calculation may also rest on runs that weren't added for it."]}}